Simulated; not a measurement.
{"formula": "Pb2CrCl6", "space_group": "P2_1/c", "property": "orbital make-up of the electronic states", "method": {"name": "r²SCAN+U+rVV10 (U = 1 eV on Cr), with Löwdin's projections of the states", "program": "our DFT code", "known_error": "In our tests on eleven compounds of Cr to Ni, VASP's U, which acts on other orbitals than our DFT code's, gave the d states 1 to 9 points more of the valence edge, in one made the lowest empty state another band's, and moved the d states' centre up by up to 0.4 eV and the anion's p down by up to 0.6 in the five where those were compared, while another choice of orbitals often changes a share by 10 to 60% of itself."}, "notes": ["Our DFT code projects the states on free atoms' orbitals, made orthogonal by Löwdin's method, and our own script averages over energy, so counts and shares are approximate.", "A shell's centre is the mean energy of the middle 80% of its filled states, over all its element's atoms, and its marks are the means around their 10% and 90% points. Its count includes its share of the bonds, so a formally empty shell has one too.", "Energies are from the valence-band top, and states are counted down to −17 eV. A shell may have gaps between its marks, so its centre is a mean and needn't be a level. Weight in a distant band can pull a mark far out, and the centre too.", "The U lowers the filled states of the shell that it acts on and raises the empty ones, so these figures depend on its size.", "The shares of the highest filled and the lowest empty state are means over any states that are degenerate with them. Those within 0.3 eV can differ, since a flatter band nearby can outweigh that state.", "The rest of the states lies in shells that aren't named, such as most elements' outer s, or in no orbital, as between the atoms. Most metals' empty p shells aren't projected on, so their neighbours' counts and shares take in part of that weight.", "These states are calculated without spin–orbit coupling, which would split Pb 6p.", "The remaining notes are on the crystal's structure and ground state.", "In our tests on five chlorides and bromides, the gap in r²SCAN with a U was up to 1.5 eV too narrow.", "With spin–orbit coupling a gap in r²SCAN+U+rVV10 is usually too narrow, so it needn't be nearer the real one than the gap without.", "r²SCAN+U+rVV10 can choose the wrong magnetic order, or give one to a crystal that really has none."], "caution": "The crystal's structure or ground state is in some doubt; see the notes after the results.", "values": {"filled_shells": {"Pb 6s": {"electrons_per_atom": 2.0, "centre_eV": -7.35, "lower_mark_eV": -8.6, "upper_mark_eV": -2.3}, "Pb 6p": {"electrons_per_atom": 1.2, "centre_eV": null, "lower_mark_eV": null, "upper_mark_eV": -2.5}, "Cr 3d": {"electrons_per_atom": 4.6, "centre_eV": -1.67, "lower_mark_eV": -4.3, "upper_mark_eV": -0.2}, "Cl 3p": {"electrons_per_atom": 5.5, "centre_eV": -3.26, "lower_mark_eV": -4.9, "upper_mark_eV": -2.0}}, "shares_within_0.3_eV_of_the_valence_band_top_percent": {"Cr 3d": 70, "Cl 3p": 23, "Pb 6p": 2, "the rest": 5}, "shares_within_0.3_eV_of_the_conduction_band_bottom_percent": {"Cr 3d": 66, "Cl 3p": 21, "Pb 6p": 6, "the rest": 7}, "shares_of_the_highest_filled_state_percent": {"Cr 3d": 69, "Cl 3p": 24, "Pb 6p": 2, "Pb 6s": 1, "the rest": 5}, "shares_of_the_lowest_empty_state_percent": {"Cr 3d": 61, "Cl 3p": 18, "Pb 6p": 13, "the rest": 7}}, "structure": {"cell": {"a": 6.801, "b": 5.078, "c": 14.173, "beta": 116.27}, "sites": [["Pb", "4e", 0.3275, 0.1762, 0.8276], ["Cr", "2a", 0, 0, 0], ["Cl", "4e", 0.0831, 0.7481, 0.3767], ["Cl", "4e", 0.2806, 0.753, 0.1943], ["Cl", "4e", 0.3419, 0.2249, 0.0441]], "relaxed_in": "r²SCAN+U+rVV10 (U = 1 eV on Cr)", "starting_structure": "a calculated one from the Alexandria database"}, "ground_state": {"method": "r²SCAN+U+rVV10", "program": "our DFT code", "energy_above_hull_meV_per_atom": 33, "magnetic_order": "antiferromagnetic"}, "notes_on_the_results": {"notes": ["Part of Pb 6p lies far down, among the s bands, which pull its lower mark down to −15.6 eV, and can pull its centre too, which comes out at −5.64 eV, so neither is given as a value.", "The remaining notes are on the crystal's structure and ground state.", "The crystal's relaxation moved far from the starting structure.", "The electrons with a U may settle in several states, and this is the lowest that a search found in this cell.", "The ground state's band edges weren't searched for again with spin–orbit coupling, so its gap with that may be too wide."]}, "run_times": {"this_property": ["Our DFT code, r²SCAN+U+rVV10 single point with density of states (36 atoms, 45 k-points, 275-point k-mesh for the density of states, spin-polarised): 4.9 min on 16 vCPUs (Intel Xeon)."]}}